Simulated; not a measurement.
{"formula": "K5AgO2S", "space_group": "P4/mmm", "property": "point defect", "of": {"defect": "S vacancy"}, "method": {"name": "r²SCAN+rVV10 supercell at one k-point, searched from several starting structures in PBEsol, corrected for its size, and set against HSE06's band edges", "program": "VASP 6.6.1, with our DFT code for the band edges and the permittivity, and pydefect 0.10.1 for the correction", "known_error": "Seven anion vacancies' levels were 0.6 eV from measured ones on average; formation energies were 0.5 eV off for Schottky and Frenkel pairs, nearly all in halides, and a like calculation of neutral oxygen vacancies was 0.8 eV off."}, "notes": ["Charges from +2 to 0 were calculated, in a supercell of 54 atoms whose images lie 11.6 Å apart. There, at one mean-value k-point, away from Γ, VASP relaxed six defect structures with PBEsol, and then, with r²SCAN+rVV10, the best at each charge that the defect held. A relaxation stops, often at its first step in the second functional, once it is predicted to gain under 4 meV more in the first or 8 meV in the second, and that gain is counted. One that runs out of steps may have up to 50 meV left. The size correction (after Kumagai and Oba) uses a static permittivity of 7.2 to 8.4 by axis.", "The remaining notes are on the crystal's structure and ground state.", "r²SCAN+rVV10 puts Cu's and Ag's filled d levels too high, so such a compound's gap is typically 0.6 to 1.1 eV too narrow, and can close."], "caution": "Some of these results are doubtful; see the notes after them.", "values": {"host_band_gap_eV": 2.93, "stable_charges": [2, 1, 0], "further_charges_may_be_stable": true, "transition_levels": [{"charges": "+2/+1", "above_valence_band_eV": 1.22, "below_conduction_band_eV": 1.72}, {"charges": "+1/0", "above_valence_band_eV": 2.12, "below_conduction_band_eV": 0.81}], "formation_energy_with_fermi_level_at_valence_band_top_eV": {"+2": -1.87, "+1": -0.65, "0": 1.47}, "formation_energy_with_fermi_level_in_mid_gap_eV": 0.81, "growth_for_these_energies": {"favours_the_defect": "most", "chemical_potentials_from_elements_at_0_K_eV": {"S": -2.89}, "in_equilibrium_with": ["the phases into which the crystal would decompose, in its place", "solid K₂O from the Materials Project", "solid K₂S from the Materials Project", "solid K₂SO₄ from the Materials Project"]}, "unpaired_electrons": {"+2": 0, "+1": 1, "0": 0}, "capture_of_a_carrier": {"charge_before": 2, "captures": "electron", "zero_phonon_line_eV": 1.72, "relaxation_energy_eV": 0.61, "mean_phonon_energy_meV": 19, "huang_rhys_factor": 31.9, "classical_barrier_to_nonradiative_capture_eV": 0.5, "emission_peak_if_radiative_eV": 1.1, "emission_width_at_300_K_eV": 0.43}}, "structure": {"cell": {"a": 5.166, "c": 9.114}, "sites": [["K", "1a", 0, 0, 0], ["K", "4i", 0, 0.5, 0.2394], ["Ag", "1b", 0, 0, 0.5], ["O", "2g", 0, 0, 0.2803], ["S", "1c", 0.5, 0.5, 0]], "relaxed_in": "r²SCAN+rVV10", "starting_structure": "a calculated one from the Open Quantum Materials Database"}, "ground_state": {"method": "r²SCAN+rVV10", "program": "our DFT code", "energy_above_hull_meV_per_atom": 33, "magnetic_order": "none"}, "notes_on_the_results": {"notes": ["Aligned by the mean electrostatic potential, HSE06's valence-band top lies 0.70 eV below r²SCAN+rVV10's, and its conduction-band bottom 0.47 eV above r²SCAN+rVV10's, whose gap is 1.76 eV with the supercell's settings. Unless it is said below, a deep level stays put while those edges move, so its depth changes by that edge's shift.", "At a charge of +2, its 12 nearest K (at first 3.38 to 3.65 Å away) move by 0.1 to 0.6 Å outwards. At a charge of +1, with one unpaired electron, its 12 nearest K (at first 3.38 to 3.65 Å away) move by up to 0.5 Å outwards. At a charge of 0, its 12 nearest K (at first 3.38 to 3.65 Å away) move by up to 0.3 Å outwards and 0.1 Å inwards.", "These energies put the crystal 33 meV per atom above its competing phases of other formulas, so it is taken as level with them, which narrows the chemical potentials' range or fixes them.", "At a charge of +2 the defect can capture an electron from the conduction-band bottom, which frees 1.72 eV. The atoms then move, by 3.7 amu^½ Å in mass-weighted distance, and give 0.61 eV to phonons, so the emission peaks at 1.10 eV. Of that relaxation, 0.35 eV is the correction for the cell's size, mostly for the ions' polarisation beyond it. The motion and its forces are only those within the cell. By the forces that set off that motion, the phonons' mean energy is 19 meV, and so the Huang–Rhys factor is 32. That makes the band 0.26 eV wide at half its height in the cold, and 0.43 eV at 300 K. The two states' parabolas cross 0.50 eV up, which is the classical barrier to capture without light. Any error in HSE06's gap passes into these energies. Stiff modes rule the phonons' mean energy, so the Huang–Rhys factor is a lower bound. In our tests in GaN, this method's emission peaks were 0.15 to 0.9 eV too low.", "No run was made at a negative charge, since the search stops where PBEsol shows no level of the defect's own for more electrons, so such a state isn't ruled out.", "O₂ is taken as no richer than at 1000 K and 1 bar, and all else is at 0 K. With the Fermi level less than 0.94 eV above the valence-band top its energy is below zero, so it would form until it had pushed the Fermi level back.", "HSE06 often makes so wide a gap too narrow, by a few tenths of an eV or, in the widest, by over 2 eV, so levels may lie further from one edge or both than is given, and one just inside the true gap may be missed. The edges' error also passes into the formation energies of charged states, and of those with a shallow or localised carrier."]}, "run_times": {"this_property": ["Our DFT code, r²SCAN single point, 2 runs (9 atoms): 5 s (75 k-points) and 7 s (150 k-points) on 4 vCPUs.", "Our DFT code, r²SCAN single point with band energies, 3 runs (9 atoms): from 5 s (75 k-points, bands at 22 k-points) to 15 s (75 k-points, bands at 45 k-points) on 4 vCPUs (Intel Xeon), summing to 34 s.", "Our DFT code, HSE06 single point with band energies (9 atoms, 75 k-points, bands at 3 k-points): 51 s on 16 vCPUs (Intel Xeon).", "Our DFT code, r²SCAN DFPT Γ-point phonons, permittivity and Born charges with their ground state (9 atoms, 64 k-points, further k-points of its own for the field's response): 59 s on 4 vCPUs (Intel Xeon Platinum 8488C).", "pydefect, finite-size charge corrections, 8 runs: 2 to 3 s each on 4 vCPUs, summing to 20 s.", "Its runs, timed or not, include those on the perfect crystal, and any on an element, but not those behind its hull of competing phases."]}}